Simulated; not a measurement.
{"material": "amorphous SiO₂/largely crystalline HfO₂ with an oxide layer of 50% Nd and 50% Sc, at 3.6×10¹⁴ cations/cm²", "family": "thinner and thicker dipole layers between amorphous silica and largely crystalline hafnia", "design": {"dopant": "Sc", "codopant": "Nd", "share": 50, "cations": 4}, "added_cations_1e14_per_cm2": {"Nd": 1.81, "Sc": 1.81}, "method": "Learned potentials made this structure. NEP89 quenched the two films, and PET-MAD relaxed them, and then, with every mass set to 25 u, melted the middle of the stack at 5000 K, held it at 3200 K for 4.5 ps, cooled it to 1400 K in 9 ps and then to 100 K, and relaxed it. r²SCAN in our DFT code at 500 eV (PAW, Γ point, dipole correction) then relaxed it for up to 12 steps, towards 0.12 eV/Å. Atoms tagged 0 stayed where the potentials put them, and those tagged 2 moved as one body. The undoped stacks' and crystalline oxides' values were calculated beforehand in our DFT code, with the same PAW files. A threshold shift is the vacuum step of a blank, which is the same stack with a layer of HfO₂, less this stack's. The learned potential is poor for open 4f shells, so it melted La in place of Nd, and only the DFT relaxation tells the two apart. There Nd is trivalent, with its 4f electrons held in the core, so their levels are left out of the gap. The blank's layer has as many cations as this one. What HSE06 adds to the blank is taken from a blank with eight. No cell was tested for whether bonds still join the silica to the hafnia.", "check_against_measurements": "At this dose the method failed its check. With La, Al and Y, mean shifts from the blank were 0.165 V off, where predicting no shift gives 0.166, though the three came out in the measured order. From the stack with no layer, which wasn't the check's zero, they were 0.05 V off. The measured values were interpolated or scaled from other doses, and the other elements and quantities are unchecked at this one. No measured shift was compared for Nd. Measured with Sc alone, in other stacks: −0.05 V for a whole film of its oxide, with fixed charge taken out (Adachi et al., ECS Transactions 11(4), 157, 2007).", "limits": "There is no silicon channel, gate metal or fixed charge, and the layer was put at the interface by hand. The potentials have no explicit long-range electrostatics. PET-MAD's energies favour large dipoles more than r²SCAN's do, so it probably exaggerates differences between layers. The slab's free faces can set its gap. The melt's height is fixed by an assumed volume for each oxide, which the added thickness mostly repeats.", "note": "This is one small glass. Its step scatters from glass to glass by 0.6 to 1.2 V, depending on the layer, so only the mean of many is a prediction. A state's shares are as our DFT code divides it among the atoms, and another division would give other shares.", "caution": "Some of these results are doubtful; see the notes after them.", "zero_of_the_shifts": "The blank only adds HfO₂ to HfO₂, which should shift nothing, yet its vacuum step lies 0.21 ± 0.05 V from that of the stack with no layer, for an unknown cause. So the zero of these shifts is unsure by about that much, and those from the blank were mostly more negative than the measured ones.", "threshold_shift_of_all_cells_V": {"mean": -0.239, "standard_error": 0.07, "cells": 127, "mean_from_the_stack_with_no_layer": -0.028}, "r2SCAN": {"vacuum_step_hafnia_less_silica_eV": -1.627, "slab_gap_eV": 4.276, "highest_filled_state_shares": {"O": 0.95, "Si": 0.03, "Hf": 0.01, "Sc": 0.0, "Nd": 0.01}, "lowest_empty_state_shares": {"O": 0.4, "Si": 0.0, "Hf": 0.58, "Sc": 0.02, "Nd": 0.0}, "threshold_shift_V": 0.085, "largest_force_left_eV_per_angstrom": 0.858, "dopants": {"Nd": {"effective_coordination_number": 5.58, "oxygen_bond_angstrom": 2.404, "share_of_its_oxygens_on_Si": 0.55, "share_of_its_oxygens_on_Hf": 0.64}, "Sc": {"effective_coordination_number": 5.04, "oxygen_bond_angstrom": 2.128, "share_of_its_oxygens_on_Si": 0.22, "share_of_its_oxygens_on_Hf": 0.89}}, "Si_O_Si_bridges": 43, "oxygens_on_one_Si": 10, "O_O_bonds": 0}, "structure_from_the_learned_potentials": {"cell_angstrom": [10.5, 10.5, 28.0], "elements": "O Si Si Si O O O Si O O O O O O O Si O O Si Si O O Si O O Si O O Si O Si O Si O Si O O O Si O O O O O Si Si O O O Si O O O O Si O O Si O O O O O Si O Si O Si Si Si O O O O O Hf O Hf O O Hf Hf Hf Hf Hf O O O Hf O O O O Hf O Hf O O O O O O O O O O O O O Hf O Hf Hf O Hf Hf O O O O Hf Hf O O O Hf O O Hf O Hf Hf Hf O O O Hf O O O O Hf O O Sc O Sc O O O Nd O O Nd", "tags": "1110101001101010110001001000111010000111111011110110101010000101001110101111211111112121212222212212122212221221222111112111222111222211221221211111111111", "positions_angstrom": [[9.764, 6.018, 12.599], [7.591, 9.513, 10.374], [0.742, 6.619, 12.107], [6.634, 8.382, 7.563], [4.67, 9.078, 11.73], [3.826, 2.789, 8.878], [6.645, 0.264, 10.79], [9.465, 2.589, 8.33], [0.504, 2.255, 7.867], [7.195, 6.383, 12.994], [0.445, 7.719, 10.921], [0.215, 10.23, 7.824], [8.004, 9.086, 11.971], [9.564, 5.928, 6.143], [4.097, 0.884, 10.53], [0.152, 10.073, 6.189], [2.229, 4.252, 13.517], [5.091, 0.924, 12.856], [8.408, 1.641, 5.894], [4.251, 2.934, 7.338], [5.741, 6.997, 7.564], [8.464, 2.243, 15.465], [5.97, 5.375, 7.485], [7.142, 5.053, 6.422], [5.37, 5.467, 11.44], [5.689, 0.572, 6.156], [8.088, 7.968, 7.019], [10.138, 7.206, 8.454], [10.382, 1.636, 11.035], [1.425, 5.331, 11.347], [6.321, 4.475, 10.526], [8.391, 1.663, 7.528], [4.184, 2.478, 10.39], [6.766, 9.087, 9.005], [2.854, 0.858, 6.201], [1.548, 0.157, 5.529], [4.211, 0.313, 5.486], [1.026, 0.898, 10.082], [9.712, 7.816, 9.896], [5.672, 4.258, 13.852], [5.692, 3.001, 10.684], [1.191, 10.485, 15.482], [0.594, 2.823, 11.903], [4.683, 4.481, 7.039], [8.321, 5.998, 11.862], [8.635, 10.164, 13.02], [4.667, 6.601, 13.916], [9.348, 2.27, 9.928], [3.076, 2.492, 6.276], [5.145, 0.072, 11.455], [8.462, 6.932, 10.516], [6.43, 4.784, 8.921], [9.115, 9.337, 9.777], [9.149, 4.119, 7.934], [5.671, 5.709, 13.052], [2.651, 0.53, 7.812], [1.569, 7.298, 13.278], [9.586, 7.378, 6.92], [9.504, 0.503, 5.495], [8.792, 3.213, 5.495], [6.974, 1.133, 5.305], [3.114, 3.243, 11.3], [6.045, 9.573, 6.65], [5.824, 0.496, 14.248], [5.433, 1.809, 7.192], [8.686, 4.574, 6.44], [9.464, 10.241, 16.74], [10.395, 9.567, 15.568], [1.838, 3.908, 11.997], [1.196, 0.878, 8.445], [9.593, 0.707, 12.147], [10.424, 8.464, 6.023], [8.43, 2.719, 19.075], [4.889, 2.639, 19.046], [3.342, 0.238, 17.023], [6.861, 3.566, 15.309], [10.166, 1.269, 20.88], [3.202, 3.992, 18.585], [3.463, 2.747, 16.946], [10.206, 2.489, 17.251], [5.027, 1.308, 17.399], [10.228, 4.044, 18.576], [10.049, 9.259, 18.585], [6.706, 9.216, 18.556], [6.666, 5.048, 22.268], [8.473, 4.737, 15.018], [4.917, 9.0, 22.633], [4.904, 5.233, 18.77], [4.918, 7.632, 21.162], [6.728, 0.189, 17.134], [3.162, 3.797, 20.682], [6.666, 6.516, 20.874], [10.169, 3.797, 20.686], [10.166, 5.046, 22.271], [3.164, 1.268, 20.877], [8.36, 1.403, 17.428], [4.913, 3.751, 22.633], [1.419, 8.996, 22.634], [6.292, 5.168, 16.616], [10.165, 6.516, 20.878], [8.46, 5.144, 18.363], [1.418, 3.75, 22.645], [1.415, 0.939, 22.695], [8.416, 0.943, 22.694], [8.487, 7.917, 18.885], [8.412, 6.194, 22.692], [6.673, 3.795, 20.685], [4.917, 0.941, 22.687], [3.113, 5.342, 16.726], [4.916, 2.382, 21.162], [6.673, 9.045, 20.679], [1.683, 1.424, 16.975], [1.415, 7.631, 21.16], [1.415, 6.193, 22.692], [8.417, 7.633, 21.16], [1.495, 6.606, 17.311], [6.691, 2.746, 17.256], [7.796, 4.574, 11.233], [8.466, 10.482, 18.98], [3.168, 7.873, 17.023], [10.166, 10.293, 22.266], [3.14, 9.329, 18.52], [1.319, 7.866, 18.943], [1.49, 5.222, 18.81], [3.168, 6.517, 20.878], [6.668, 10.297, 22.264], [10.168, 9.046, 20.678], [4.934, 10.35, 18.864], [6.713, 4.18, 18.639], [6.477, 7.85, 17.021], [1.415, 2.384, 21.169], [8.418, 2.386, 21.167], [3.165, 10.293, 22.264], [8.421, 3.751, 22.644], [1.281, 10.397, 18.44], [1.461, 2.791, 15.446], [3.165, 5.046, 22.269], [6.67, 1.268, 20.875], [9.556, 9.385, 14.178], [4.918, 6.193, 22.695], [8.419, 9.0, 22.636], [4.88, 6.673, 17.316], [3.165, 9.045, 20.677], [4.867, 7.858, 19.01], [10.05, 3.486, 15.384], [1.586, 2.651, 18.913], [3.11, 3.888, 15.145], [0.052, 5.203, 16.718], [5.132, 9.703, 14.853], [7.426, 0.362, 13.844], [3.536, 8.543, 13.614], [5.562, 1.801, 15.245], [0.102, 8.109, 16.454], [8.385, 6.562, 16.395]]}, "structure_after_r2SCAN": {"cell_angstrom": [10.5, 10.5, 28.0], "elements": "O Si Si Si O O O Si O O O O O O O Si O O Si Si O O Si O O Si O O Si O Si O Si O Si O O O Si O O O O O Si Si O O O Si O O O O Si O O Si O O O O O Si O Si O Si Si Si O O O O O Hf O Hf O O Hf Hf Hf Hf Hf O O O Hf O O O O Hf O Hf O O O O O O O O O O O O O Hf O Hf Hf O Hf Hf O O O O Hf Hf O O O Hf O O Hf O Hf Hf Hf O O O Hf O O O O Hf O O Sc O Sc O O O Nd O O Nd", "tags": "1110101001101010110001001000111010000111111011110110101010000101001110101111211111112121212222212212122212221221222111112111222111222211221221211111111111", "positions_angstrom": [[9.963, 6.068, 12.501], [7.656, 9.512, 10.3], [0.932, 6.638, 11.972], [6.634, 8.382, 7.563], [4.782, 9.002, 11.555], [3.826, 2.789, 8.878], [6.755, 0.286, 10.718], [9.465, 2.589, 8.33], [0.504, 2.255, 7.867], [7.459, 6.293, 13.03], [0.57, 7.76, 10.835], [0.215, 10.23, 7.824], [8.086, 8.976, 11.831], [9.564, 5.928, 6.143], [4.18, 0.881, 10.434], [0.152, 10.073, 6.189], [2.079, 4.3, 13.524], [5.208, 0.803, 12.71], [8.408, 1.641, 5.894], [4.251, 2.934, 7.338], [5.741, 6.997, 7.564], [9.1, 2.006, 14.829], [5.97, 5.375, 7.485], [7.142, 5.053, 6.422], [5.532, 5.579, 11.471], [5.689, 0.572, 6.156], [8.088, 7.968, 7.019], [10.138, 7.206, 8.454], [10.462, 1.641, 10.989], [1.544, 5.301, 11.208], [6.383, 4.513, 10.526], [8.391, 1.663, 7.528], [4.226, 2.48, 10.384], [6.766, 9.087, 9.005], [2.854, 0.858, 6.201], [1.548, 0.157, 5.529], [4.211, 0.313, 5.486], [1.13, 0.948, 10.069], [9.776, 7.829, 9.877], [5.824, 4.137, 13.666], [5.704, 3.063, 10.709], [1.969, 9.894, 14.688], [0.611, 2.835, 11.924], [4.683, 4.481, 7.039], [8.504, 5.939, 11.807], [8.882, 9.994, 12.823], [5.1, 6.563, 14.148], [9.394, 2.278, 9.93], [3.076, 2.492, 6.276], [5.224, -0.001, 11.294], [8.581, 6.87, 10.475], [6.43, 4.784, 8.921], [9.169, 9.336, 9.694], [9.149, 4.119, 7.934], [5.919, 5.673, 13.079], [2.651, 0.53, 7.812], [1.826, 7.257, 13.124], [9.586, 7.378, 6.92], [9.504, 0.503, 5.495], [8.792, 3.213, 5.495], [6.974, 1.133, 5.305], [3.178, 3.19, 11.398], [6.045, 9.573, 6.65], [6.129, 0.34, 13.964], [5.433, 1.809, 7.192], [8.686, 4.574, 6.44], [10.439, 10.252, 16.127], [11.052, 9.262, 14.96], [1.87, 3.92, 11.972], [1.196, 0.878, 8.445], [9.775, 0.586, 11.996], [10.424, 8.464, 6.023], [9.127, 2.498, 18.423], [5.548, 2.467, 18.412], [3.922, 0.063, 16.518], [7.472, 3.326, 14.743], [10.829, 1.034, 20.213], [3.826, 3.83, 17.938], [3.988, 2.532, 16.39], [10.869, 2.382, 16.57], [5.643, 1.1, 16.874], [10.822, 3.863, 17.927], [10.708, 8.998, 17.935], [7.36, 8.974, 17.875], [7.329, 4.813, 21.601], [9.086, 4.433, 14.354], [5.58, 8.765, 21.966], [5.518, 5.046, 17.986], [5.58, 7.397, 20.495], [7.386, 0.028, 16.525], [3.825, 3.563, 20.015], [7.329, 6.281, 20.207], [10.832, 3.563, 20.018], [10.828, 4.812, 21.604], [3.827, 1.034, 20.21], [9.046, 1.216, 16.775], [5.576, 3.516, 21.966], [2.082, 8.762, 21.967], [6.997, 4.979, 15.956], [10.828, 6.282, 20.211], [9.082, 4.96, 17.724], [2.081, 3.515, 21.978], [2.078, 0.705, 22.028], [9.079, 0.708, 22.027], [9.124, 7.681, 18.275], [9.075, 5.96, 22.025], [7.336, 3.561, 20.018], [5.58, 0.706, 22.02], [3.666, 5.044, 16.05], [5.58, 2.147, 20.494], [7.336, 8.81, 20.012], [2.233, 1.188, 16.497], [2.078, 7.397, 20.492], [2.078, 5.958, 22.025], [9.08, 7.399, 20.493], [2.107, 6.328, 16.644], [7.377, 2.578, 16.652], [7.888, 4.536, 11.201], [9.137, 10.226, 18.266], [3.731, 7.663, 16.294], [10.829, 10.059, 21.598], [3.802, 9.049, 17.88], [2.0, 7.597, 18.292], [2.109, 4.992, 18.17], [3.831, 6.283, 20.211], [7.331, 10.062, 21.597], [10.831, 8.811, 20.011], [5.603, 10.103, 18.256], [7.324, 4.036, 17.996], [7.178, 7.632, 16.319], [2.078, 2.15, 20.502], [9.081, 2.151, 20.5], [3.828, 10.058, 21.597], [9.084, 3.517, 21.976], [1.935, 10.118, 17.901], [2.143, 2.2, 14.745], [3.828, 4.811, 21.602], [7.333, 1.033, 20.207], [9.894, 9.136, 13.802], [5.581, 5.959, 22.028], [9.082, 8.765, 21.968], [5.523, 6.488, 16.432], [3.828, 8.81, 20.01], [5.493, 7.624, 18.258], [10.78, 3.27, 14.655], [2.202, 2.406, 18.296], [3.698, 3.447, 14.548], [0.648, 5.008, 16.067], [5.517, 9.565, 14.65], [7.704, 0.242, 13.596], [3.786, 8.517, 13.569], [5.989, 1.713, 14.844], [0.583, 7.875, 15.937], [9.035, 6.286, 15.689]]}, "notes_on_the_results": {"known_limit": "Where our DFT code holds a lanthanide's 4f shell in the core, it uses pslibrary's PAW files with an added f projector. That projector was set by agreement with VASP, so a repeat in VASP isn't wholly independent. "}, "run_times": ["melt and quench of 2 cells with the learned potential PET-MAD, 64 runs (154 atoms): 2,997 to 4,966 s each on 4 vCPUs (AMD EPYC, Intel Xeon).", "r²SCAN relaxation in our DFT code, 128 runs (154 atoms): 98 to 805 s each on 16 vCPUs (AMD EPYC, Intel Xeon).", "HSE06 single point in our DFT code, 4 runs (154 atoms): 372 to 585 s each on 16 vCPUs (AMD EPYC)."]}